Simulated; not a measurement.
{"material": "amorphous SiO₂/largely crystalline HfO₂ with an oxide layer of V", "family": "dipole layers between amorphous silica and largely crystalline hafnia", "design": {"dopant": "V", "codopant": null, "share": 50}, "added_cations_1e14_per_cm2": {"V": 7.26}, "method": "Learned potentials made this structure. NEP89 quenched the two films, and PET-MAD relaxed them, and then, with every mass set to 25 u, melted the middle of the stack at 5000 K, held it at 3200 K for 4.5 ps, cooled it to 1400 K in 9 ps and then to 100 K, and relaxed it. r²SCAN at 500 eV (PAW, Γ point, dipole correction) then relaxed it for up to 12 steps, towards 0.12 eV/Å. Atoms tagged 0 stayed where the potentials put them, and those tagged 2 moved as one body. The undoped stacks' and crystalline oxides' values were calculated beforehand in the DFT code, with the same PAW files. A threshold shift is the vacuum step of a blank, which is the same stack with a layer of HfO₂, less this stack's.", "check_against_measurements": "This method missed its check: for six elements, differences between mean shifts were 0.32 V off, where 0.25 was allowed and predicting no change gives 0.44. That supports a large change's direction, and not its size. The other quantities are unchecked. No measured shift was compared for V.", "limits": "There is no silicon channel, gate metal or fixed charge, and the layer was put at the interface by hand. The potentials have no explicit long-range electrostatics. PET-MAD's energies favour large dipoles more than r²SCAN's do, so it probably exaggerates differences between layers. The slab's free faces can set its gap. The melt's height is fixed by an assumed volume for each oxide, which the added thickness mostly repeats.", "note": "This is one small glass. Its step scatters from glass to glass by 0.6 to 1.2 V, depending on the layer, so only the mean of many is a prediction. A state's shares are as the DFT code divides it among the atoms, and another division would give other shares.", "zero_of_the_shifts": "The blank only adds HfO₂ to HfO₂, which should shift nothing, yet its vacuum step lies 0.26 ± 0.05 V from that of the stack with no layer, for an unknown cause. So the zero of these shifts is unsure by about that much, and those from the blank were mostly more negative than the measured ones.", "threshold_shift_of_all_cells_V": {"mean": -0.254, "standard_error": 0.067, "cells": 125, "mean_from_the_stack_with_no_layer": 0.003}, "r2SCAN": {"vacuum_step_hafnia_less_silica_eV": -1.005, "slab_gap_eV": 2.035, "highest_filled_state_shares": {"O": 0.93, "Si": 0.0, "Hf": 0.05, "V": 0.02}, "lowest_empty_state_shares": {"O": 0.25, "Si": 0.0, "Hf": 0.02, "V": 0.73}, "threshold_shift_V": -0.285, "largest_force_left_eV_per_angstrom": 0.191, "dopants": {"V": {"effective_coordination_number": 3.77, "oxygen_bond_angstrom": 1.723, "share_of_its_oxygens_on_Si": 0.0, "share_of_its_oxygens_on_Hf": 0.65}}, "Si_O_Si_bridges": 48, "oxygens_on_one_Si": 0, "O_O_bonds": 0}, "structure_from_the_learned_potentials": {"cell_angstrom": [10.5, 10.5, 30.0], "elements": "O O O Si O Si Si Si Si O O O Si O O Si O O Si O Si O O Si O Si O Si O Si O O O O O Si O O Si O Si O O O O O O Si O O O O O O O Si O Si Si Si Si O Si O O O O O Si O O O O Hf O Hf Hf O O O O O O O O O Hf Hf O O O Hf O Hf O O O O Hf O Hf O O O Hf O Hf Hf O O O O Hf Hf Hf O Hf Hf O Hf O O O Hf Hf Hf O O O Hf O Hf O O O O O O O O Hf O O O V O V O O O O O O V O O V O O O O V O O V O V O O O V O", "tags": "1010011110010111110000110000100011111101010100100001000111101011010101002212212212222111212111222221221121112122122111121111221212211121211112221111111111111111111111111111", "positions_angstrom": [[2.867, 5.314, 10.162], [8.64, 5.703, 7.54], [2.201, 9.797, 9.173], [5.654, 4.928, 6.731], [6.681, 10.021, 8.84], [5.947, 0.932, 9.099], [0.526, 4.201, 11.794], [2.463, 6.348, 11.364], [1.615, 4.811, 9.216], [6.353, 4.644, 8.177], [8.553, 8.902, 7.422], [1.045, 2.758, 12.252], [1.719, 0.686, 8.521], [8.182, 1.005, 12.005], [7.941, 6.225, 11.885], [9.184, 10.345, 11.432], [4.587, 0.659, 9.955], [0.212, 0.276, 11.803], [2.967, 1.622, 5.952], [2.766, 3.223, 5.641], [8.082, 9.222, 8.92], [2.188, 3.916, 8.01], [7.924, 7.832, 9.747], [1.339, 1.399, 11.425], [8.873, 7.211, 5.393], [7.969, 4.474, 8.387], [9.904, 9.843, 5.381], [2.728, 4.519, 6.595], [7.114, 3.548, 12.048], [0.227, 0.651, 5.922], [0.451, 7.987, 6.763], [4.494, 1.259, 5.459], [1.63, 0.448, 15.78], [9.084, 10.172, 9.805], [8.318, 4.526, 9.938], [2.771, 8.323, 9.373], [1.354, 1.596, 9.807], [6.228, 8.038, 11.727], [8.563, 2.838, 5.999], [2.843, 1.119, 11.914], [8.208, 5.837, 5.97], [6.838, 1.932, 10.006], [2.876, 1.287, 7.546], [3.081, 8.707, 16.864], [8.455, 3.114, 7.613], [5.592, 3.574, 5.865], [1.375, 5.532, 12.244], [9.53, 8.482, 6.209], [0.432, 0.506, 7.538], [6.58, 5.996, 5.922], [1.726, 0.815, 5.26], [1.876, 7.661, 10.593], [4.114, 5.325, 6.856], [0.811, 6.047, 8.549], [7.326, 1.817, 5.584], [7.756, 7.731, 11.362], [4.25, 9.601, 12.145], [4.314, 0.606, 11.569], [4.671, 8.192, 11.525], [1.43, 6.865, 7.297], [6.935, 1.989, 11.63], [1.761, 5.754, 6.146], [8.174, 4.67, 11.543], [0.537, 4.127, 10.174], [8.563, 4.352, 5.314], [3.774, 6.935, 12.226], [5.712, 1.647, 7.698], [4.289, 8.187, 9.942], [5.797, 2.002, 6.127], [8.725, 8.875, 12.028], [2.737, 7.598, 7.927], [9.898, 2.016, 5.618], [8.155, 3.065, 22.927], [9.628, 10.064, 24.311], [9.255, 8.062, 20.299], [9.63, 3.064, 24.311], [1.791, 8.314, 23.208], [4.474, 9.508, 18.988], [0.424, 4.812, 24.679], [2.904, 6.564, 22.923], [1.932, 1.361, 21.02], [5.625, 6.566, 22.73], [8.483, 1.315, 24.74], [3.232, 4.814, 24.738], [8.153, 6.567, 22.927], [4.063, 5.278, 18.275], [3.845, 2.849, 20.826], [2.091, 4.985, 19.095], [0.424, 8.314, 24.682], [2.215, 0.355, 18.511], [5.624, 10.064, 22.73], [5.715, 9.93, 20.553], [1.618, 8.48, 21.073], [7.709, 6.677, 20.147], [0.378, 3.063, 22.723], [5.672, 1.313, 24.686], [2.906, 3.064, 22.923], [8.484, 8.316, 24.74], [4.378, 3.063, 24.313], [0.408, 2.208, 17.43], [7.041, 1.315, 23.215], [3.231, 1.315, 24.737], [6.32, 5.008, 17.105], [8.309, 6.333, 18.269], [7.043, 4.815, 23.213], [5.919, 8.577, 17.1], [4.373, 7.346, 17.966], [8.778, 10.153, 20.556], [0.375, 10.063, 22.724], [3.24, 2.983, 18.936], [0.376, 6.564, 22.725], [8.484, 4.816, 24.739], [6.396, 0.227, 17.427], [7.039, 8.315, 23.217], [1.793, 4.812, 23.208], [9.186, 1.728, 20.194], [4.196, 6.656, 20.978], [2.776, 10.012, 20.35], [0.844, 3.622, 19.759], [4.375, 10.063, 24.314], [0.559, 6.144, 19.794], [8.108, 3.325, 18.281], [3.062, 4.855, 21.041], [7.41, 2.875, 20.085], [1.792, 1.314, 23.207], [9.629, 6.564, 24.311], [7.315, 9.931, 19.122], [5.673, 4.813, 24.684], [5.528, 1.445, 12.252], [4.376, 6.562, 24.314], [5.627, 3.063, 22.729], [4.979, 3.5, 17.889], [4.185, 8.597, 21.271], [8.351, 0.944, 17.272], [3.231, 8.314, 24.736], [7.645, 7.048, 15.583], [0.423, 1.315, 24.679], [4.302, 0.873, 20.88], [1.66, 5.086, 17.03], [7.031, 1.069, 21.134], [0.581, 1.728, 19.48], [2.903, 10.064, 22.924], [8.152, 10.065, 22.927], [5.671, 8.314, 24.689], [0.48, 7.834, 19.771], [5.474, 5.349, 13.979], [2.884, 10.355, 16.965], [2.984, 7.086, 19.412], [8.712, 4.407, 16.077], [2.755, 5.607, 14.459], [3.791, 3.57, 16.161], [0.752, 8.253, 18.261], [6.565, 2.392, 16.294], [8.18, 2.526, 16.697], [5.72, 6.85, 19.616], [1.334, 3.23, 15.016], [2.428, 4.431, 15.689], [9.479, 1.924, 15.262], [9.533, 4.328, 12.326], [7.062, 8.454, 21.179], [7.082, 9.913, 15.361], [6.493, 8.382, 15.47], [4.391, 0.569, 16.668], [7.616, 4.83, 20.952], [0.562, 1.876, 15.815], [4.505, 6.534, 16.095], [7.802, 5.657, 16.749], [5.992, 1.746, 18.685], [5.269, 8.104, 14.262], [5.476, 3.692, 20.03], [4.414, 6.429, 14.412], [0.09, 10.21, 19.844]]}, "structure_after_r2SCAN": {"cell_angstrom": [10.5, 10.5, 30.0], "elements": "O O O Si O Si Si Si Si O O O Si O O Si O O Si O Si O O Si O Si O Si O Si O O O O O Si O O Si O Si O O O O O O Si O O O O O O O Si O Si Si Si Si O Si O O O O O Si O O O O Hf O Hf Hf O O O O O O O O O Hf Hf O O O Hf O Hf O O O O Hf O Hf O O O Hf O Hf Hf O O O O Hf Hf Hf O Hf Hf O Hf O O O Hf Hf Hf O O O Hf O Hf O O O O O O O O Hf O O O V O V O O O O O O V O O V O O O O V O O V O V O O O V O", "tags": "1010011110010111110000110000100011111101010100100001000111101011010101002212212212222111212111222221221121112122122111121111221212211121211112221111111111111111111111111111", "positions_angstrom": [[2.944, 5.338, 10.108], [8.64, 5.703, 7.54], [2.184, 9.788, 9.175], [5.654, 4.928, 6.731], [6.681, 10.021, 8.84], [5.958, 0.937, 9.104], [0.592, 4.219, 11.828], [2.588, 6.322, 11.368], [1.655, 4.833, 9.217], [6.353, 4.644, 8.177], [8.553, 8.902, 7.422], [0.932, 2.713, 12.258], [1.719, 0.686, 8.521], [8.235, 0.916, 11.995], [7.768, 6.197, 11.846], [9.249, 10.27, 11.424], [4.6, 0.672, 9.968], [0.279, 0.202, 11.781], [2.967, 1.622, 5.952], [2.766, 3.223, 5.641], [8.082, 9.222, 8.92], [2.188, 3.916, 8.01], [7.915, 7.82, 9.727], [1.347, 1.39, 11.426], [8.873, 7.211, 5.393], [7.969, 4.474, 8.387], [9.904, 9.843, 5.381], [2.728, 4.519, 6.595], [7.268, 3.467, 12.078], [0.227, 0.651, 5.922], [0.451, 7.987, 6.763], [4.494, 1.259, 5.459], [1.859, 0.628, 16.078], [9.115, 10.138, 9.795], [8.347, 4.508, 9.933], [2.783, 8.322, 9.378], [1.361, 1.597, 9.807], [6.268, 8.217, 11.7], [8.563, 2.838, 5.999], [2.872, 1.204, 11.914], [8.208, 5.837, 5.97], [6.873, 1.91, 10.016], [2.876, 1.287, 7.546], [3.05, 8.739, 16.933], [8.455, 3.114, 7.613], [5.592, 3.574, 5.865], [1.593, 5.437, 12.292], [9.53, 8.482, 6.209], [0.432, 0.506, 7.538], [6.58, 5.996, 5.922], [1.726, 0.815, 5.26], [1.937, 7.629, 10.62], [4.114, 5.325, 6.856], [0.811, 6.047, 8.549], [7.326, 1.817, 5.584], [7.75, 7.724, 11.344], [4.194, 9.612, 12.15], [4.33, 0.625, 11.584], [4.7, 8.236, 11.505], [1.43, 6.865, 7.297], [7.008, 1.928, 11.639], [1.761, 5.754, 6.146], [8.208, 4.676, 11.54], [0.616, 4.152, 10.21], [8.563, 4.352, 5.314], [3.903, 6.924, 12.19], [5.712, 1.647, 7.698], [4.314, 8.233, 9.92], [5.797, 2.002, 6.127], [8.815, 8.788, 11.998], [2.737, 7.598, 7.927], [9.898, 2.016, 5.618], [7.823, 3.187, 23.059], [9.297, 10.186, 24.444], [8.998, 8.176, 20.396], [9.299, 3.186, 24.444], [1.46, 8.436, 23.341], [4.037, 9.604, 19.089], [0.093, 4.934, 24.812], [2.573, 6.686, 23.056], [1.658, 1.54, 21.171], [5.294, 6.688, 22.862], [8.152, 1.437, 24.872], [2.9, 4.936, 24.87], [7.821, 6.689, 23.06], [3.917, 5.345, 18.296], [3.574, 2.954, 21.016], [1.875, 5.06, 19.175], [0.092, 8.437, 24.815], [1.989, 0.507, 18.682], [5.292, 10.186, 22.863], [5.419, 10.06, 20.648], [1.388, 8.464, 21.208], [7.43, 6.762, 20.367], [0.046, 3.185, 22.856], [5.341, 1.436, 24.819], [2.575, 3.186, 23.056], [8.152, 8.438, 24.873], [4.046, 3.185, 24.446], [0.357, 2.416, 17.482], [6.71, 1.437, 23.348], [2.899, 1.437, 24.869], [6.243, 4.602, 17.142], [8.036, 6.162, 18.601], [6.711, 4.937, 23.346], [5.847, 8.671, 17.386], [4.248, 7.41, 18.097], [8.574, 10.262, 20.772], [0.044, 10.185, 22.857], [2.966, 3.083, 19.103], [0.044, 6.687, 22.857], [8.153, 4.939, 24.872], [6.599, 0.276, 17.474], [6.708, 8.438, 23.349], [1.462, 4.934, 23.341], [8.953, 1.799, 20.373], [3.846, 6.827, 21.126], [2.393, 10.148, 20.518], [0.597, 3.725, 19.882], [4.044, 10.186, 24.447], [0.308, 6.245, 19.764], [8.183, 3.431, 18.364], [2.805, 4.969, 21.151], [7.239, 2.959, 20.106], [1.461, 1.436, 23.34], [9.297, 6.687, 24.444], [7.104, 10.052, 19.3], [5.341, 4.935, 24.816], [5.588, 1.406, 12.262], [4.044, 6.685, 24.446], [5.296, 3.185, 22.862], [4.693, 3.494, 18.073], [3.89, 8.762, 21.38], [8.65, 0.937, 17.726], [2.899, 8.436, 24.868], [7.609, 6.799, 16.064], [0.092, 1.437, 24.812], [4.015, 0.989, 20.945], [1.542, 5.12, 17.093], [6.738, 1.19, 21.249], [0.326, 1.851, 19.551], [2.572, 10.186, 23.057], [7.821, 10.187, 23.06], [5.34, 8.436, 24.822], [0.228, 7.927, 19.878], [5.558, 5.272, 14.11], [3.025, 10.368, 17.345], [2.767, 7.1, 19.469], [8.824, 4.274, 16.203], [2.899, 5.778, 14.683], [3.618, 3.526, 16.278], [0.569, 8.482, 18.427], [7.042, 2.028, 16.2], [8.517, 2.39, 16.844], [5.445, 6.958, 19.823], [1.29, 3.355, 14.989], [2.361, 4.51, 15.759], [9.681, 1.655, 15.354], [9.614, 4.55, 12.307], [6.779, 8.606, 21.325], [7.351, 9.629, 15.746], [6.551, 8.165, 15.835], [4.496, 0.618, 16.957], [7.291, 4.908, 21.111], [0.723, 1.935, 15.917], [4.857, 6.612, 16.273], [7.77, 5.266, 17.098], [6.052, 1.93, 18.624], [5.559, 8.026, 14.374], [5.233, 3.661, 20.143], [4.612, 6.433, 14.588], [-0.046, 10.328, 20.157]]}, "run_times": ["melt and quench of 2 cells with the learned potential PET-MAD, 64 runs (172 atoms): 2,081 to 5,936 s each on 4 vCPUs (AMD EPYC, Intel Xeon).", "r²SCAN relaxation, 128 runs (172 atoms): 104 to 733 s each on 16 vCPUs (AMD EPYC, Intel Xeon).", "HSE06 single point, 4 runs (172 atoms): 557 to 805 s each on 16 vCPUs (AMD EPYC)."]}